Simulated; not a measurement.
{"formula": "PtHg", "space_group": "P4/mmm", "property": "sound speeds, the Debye temperature, and rough estimates of the thermal conductivity", "method": {"name": "Christoffel's equation for sound, starting from the crystal as relaxed in vdW-DF3-opt2", "program": "VASP 6.6.1", "run_in": "vdW-DF3-opt2", "by_quantity": ["Debye temperature, longitudinal speed of sound, transverse speed of sound: vdW-DF3-opt2, from the elastic constants"], "in_general": "The elastic constants, from strained cells in the ground state's own method, give the speeds and the Debye temperature. Cahill's model gives the conductivity of a glass, and Slack's formula a rough one for the crystal, with no scattering calculated and the anharmonicity guessed from Poisson's ratio. In our test on 51 measured crystals, with r²SCAN's elastic constants, Slack's was typically off by a factor of 2.6, either way. The ground state's own program gives the stresses. Our own scripts fit the elastic constants to them, and apply the published formulas."}, "structure": {"cell": {"a": 2.998, "c": 3.927}, "sites": [["Pt", "1a", 0, 0, 0], ["Hg", "1d", 0.5, 0.5, 0.5]], "relaxed_in": "vdW-DF3-opt2", "starting_structure": "a measured one from the Crystallography Open Database"}, "values": {"longitudinal_sound_speed_of_a_polycrystal_in_km/s": 3.35, "shear_sound_speed_of_a_polycrystal_in_km/s": 1.39, "Debye_mean_of_the_sound_speeds_in_km/s": 1.56, "highest_sound_speed_in_any_direction_in_km/s": 3.5, "lowest_sound_speed_in_any_direction_in_km/s": 1.13, "acoustic_impedance_of_a_polycrystal_in_MRayl": 62.4, "Debye_temperature_from_the_elastic_constants_in_K": 179, "least_lattice_thermal_conductivity_at_300_K_by_Cahill's_model_in_W/(m_K)": 0.48, "lattice_thermal_conductivity_at_300_K_by_Slack's_formula_in_W/(m_K)": null}, "notes_on_the_results": {"notes": ["Sound, from the elastic constants by VASP's vdW-DF3-opt2: in a polycrystal 3.35 km/s lengthwise and 1.39 in shear, from a bulk modulus of 161 GPa, a shear modulus of 36.0 GPa and a density of 18.62 g/cm³. Its acoustic impedance is 62.4 MRayl.", "The three waves' speeds in km/s are 3.50, 1.45 and 1.13 along a; 3.27, 1.45 and 1.45 along c. Over all directions they range from 1.13 to 3.50.", "Debye temperature: 179 K, from a mean speed of 1.56 km/s, which is over the single crystal's directions and weights the slowest waves most.", "Cahill's model gives 0.48 W/(m K) at 300 K for the conductivity that its lattice would have as a glass, which is roughly the least that it could have.", "In vdW-DF3-opt2 it is a metal, whose electrons carry and scatter heat, so Slack's estimate is left out."]}, "run_times": {"this_calculation": ["The learned potential PET-OMat, finite-difference Hessian to precondition DFT's relaxation, 4 runs (2 atoms): 1 s each on 4 vCPUs (Intel Xeon), summing to 4 s.", "VASP, vdW-DF3-opt2 relaxation in a fixed cell for the elastic constants, 4 runs (2 atoms, 15,309 k-points, 1 step): 5.2 to 31 min each on 16 vCPUs, summing to 60 min.", "Together these used 16 vCPU-hours."]}}